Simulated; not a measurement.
{"step": "RuF5* + Si* → RuF4* + SiF*", "face": "Ru(0001)", "about": "Part of a network of reactions for the thermal atomic layer deposition of Ru on itself. The slab was cut from the crystal at rev-vdW-DF2's lattice (a = 2.711, c = 4.276 Å), and is 6.4 Å thick, with its lowest 50% of atoms held. In rev-vdW-DF2's tests of this slab with Cl, CO and an adatom, a finer k-mesh than the energies' moved an energy of adsorption by up to 0.01 eV (0.5%), a wider cell (where the site was the same) by 0.01 eV (0.6%), and more held layers by 0.07 eV (3.3%), where the percentages are of those energies' mean size.", "method": "Plane-wave PAW DFT in our DFT code. rev-vdW-DF2 made the structures and vibrations, from starts that learned potentials proposed, and r²SCAN+rVV10, optB88-vdW and RPBE are single points on those structures. optB88-vdW is close kin to rev-vdW-DF2, so their agreement shows little, and RPBE has no dispersion, so it binds large fragments too weakly. A star marks what is adsorbed. Each fragment is alone in its cell on a clean face, where a film that grows is crowded and rough. Energies are electronic, with no zero-point energy unless they say so. The slab is Ru64, with its lowest 32 atoms held, in a cell of 1.02 nm² by 22.5 Å, with a dipole correction. Its k-mesh is 2×2 shifted for structures and 3×3 shifted for energies, which are extrapolated from a Gaussian smearing of 0.2 eV. Each energy had a search for lower electronic states. rev-vdW-DF2's also tested for a magnet, and the other methods have spin only where it found one. Wavenumbers are with the slab held still, so by the reduced mass the stretch of a bond to one of its atoms is too low, by up to about half where that atom is much the lighter. Reactants and products are each at their lowest found, and apart, from runs that aren't among those timed here. For a metal complex that any cycle doses, a whole silane, H2, O2, O3 and N2O, that is only among the forms in which it lands from the gas. Atoms count as bonded within 1.22 times the sum of their covalent radii plus 0.1 Å, and hollows of different stacking aren't told apart.", "search": "The learned potential PET-MAD began 18 scans and 40 guesses with the bonds half made, and refined the lowest, which it also tried at 24 other places. Another learned potential climbed from 32 copies of the lowest tops. DFT tried 2 of the lowest paths, and a lower one may exist. Moves between sites and conformers are taken to be faster than the step. One calculator jumped between all these structures, which is the likely cause of any warning on its trajectory's energy.", "known_errors": ["Against 15 barriers of small molecules on Ru, Rh, Ir and NiAl, derived from measurements (three are those of functionals that match molecular beams, one of them RPBE), the mean absolute error was 0.41 eV (46% of the mean size) in rev-vdW-DF2, 0.50 (55%) in r²SCAN+rVV10, 0.35 (39%) in optB88-vdW and 0.16 (18%) in RPBE. On average rev-vdW-DF2 put the 7 from the gas 0.56 eV (77%) too low, the 5 splittings on the surface 0.29 eV (31%) too low and the 3 recombinations 0.28 eV (22%) too high. In rev-vdW-DF2, 29 differences between them of over 0.2 eV (0.87 on average) were 58% off, and 86% had the right sign. So rev-vdW-DF2 missed our pass mark (0.2 eV and 25%, with differences under 50% off and 85% right in sign). RPBE met it. Trends between faces are barely tested. No measured case had a halogen, a precursor or a large ligand, or was on Mo or a silicide.", "In all 26 whole reactions that were checked against tabulated enthalpies (of metal halides, carbonyls and RuO₄), all four methods put the way from the gaseous precursor to the film too far uphill, by a mean 1.6 to 1.9 eV a molecule (47% to 57% of the mean size). Their spread doesn't show this error, and how it's shared among the steps is unknown.", "A random 162 steps were searched again on PET-MAD alone, about three times as hard and from another seed. In rev-vdW-DF2 its top was over 0.1 eV lower (about 14% of a typical barrier) in 24, and that much higher in 11. Only 10 of the lower ones were converged saddles that lead to the products, and those were at most 0.5 eV lower.", "As a test of the program alone, VASP made r²SCAN+rVV10 single points on the same structures for 1099 steps of smaller fragments without spin. Its barriers differed from our DFT code's by a mean 0.004 eV (0.6% of their mean size), and by at most 0.03."], "outcome": "The top is a saddle that was converged on DFT's forces, with a negative curvature along its mode. DFT relaxations from its two sides gave the structures before and after it. Those could stop at 0.05 eV/Å, so either may be a shelf and no true minimum.", "top_above_the_reactants_eV": {"rev-vdW-DF2": 0.45, "r²SCAN+rVV10": 0.66, "optB88-vdW": 0.43, "RPBE": 0.47, "range": "0.23 eV, 46% of their mean size (0.23 eV without RPBE)"}, "reaction_energy_eV": {"rev-vdW-DF2": -1.61, "r²SCAN+rVV10": -1.63, "optB88-vdW": -1.66, "RPBE": -1.71, "range": "0.10 eV, 6% of their mean size (0.05 eV without RPBE)", "signs": "agree"}, "rates": {"about": "By transition-state theory, at kT/h over the highest in free energy of the top and the two sides, with no tunnelling, diffusion or count of equivalent paths. Where two fragments meet, a constant is per site, and is to be multiplied by both coverages. The adsorbate's atoms vibrate harmonically on a rigid slab, with imaginary modes and those under 50 cm⁻¹ raised to that, which understates the entropy of what is loosely bound.", "°C": [200, 300, 400], "forward": {"rev-vdW-DF2_zero_point_change_to_the_top_eV": -0.03, "rev-vdW-DF2_prefactor_over_the_top_at_300_°C_per_s": "8.6e+12", "log10_rate_constant_per_s": {"rev-vdW-DF2": [8.4, 9.2, 9.8], "r²SCAN+rVV10": [6.1, 7.3, 8.2], "optB88-vdW": [8.6, 9.4, 10.0], "RPBE": [8.2, 9.0, 9.6], "range": [2.5, 2.1, 1.8], "range_without_RPBE": [2.5, 2.1, 1.8]}}, "backward": {"rev-vdW-DF2_zero_point_change_to_the_top_eV": -0.01, "rev-vdW-DF2_prefactor_over_the_top_at_300_°C_per_s": "2.4e+12", "log10_rate_constant_per_s": {"rev-vdW-DF2": [-9.5, -5.7, -3.0], "r²SCAN+rVV10": [-12.0, -7.7, -4.7], "optB88-vdW": [-9.8, -6.0, -3.2], "RPBE": [-10.8, -6.7, -3.9], "range": [2.5, 2.0, 1.7], "range_without_RPBE": [2.5, 2.0, 1.7]}}}, "in_rev-vdW-DF2": {"apart": {"RuF5*": "Ru to 3 Ru; F to 1 Ru (×4)", "Si*": "Si to 3 Ru", "RuF4*": "Ru to 1 Ru; F to 1 Ru (×4)", "SiF*": "Si to 3 Ru"}, "along_the_path": {"before": {"eV_against_the_top_on_the_structures_mesh": -0.3, "parting_Ru1–F6_Å": 1.99, "forming_F6–Si7_Å": 2.99, "bonded": "Ru to 3 Ru; F to 1 Ru (×4); Si to 3 Ru"}, "top": {"eV_against_the_top_on_the_structures_mesh": 0.0, "parting_Ru1–F6_Å": 2.06, "forming_F6–Si7_Å": 2.18, "bonded": "Ru to 3 Ru; F to 1 Ru (×3); Si to 3 Ru"}, "after": {"eV_against_the_top_on_the_structures_mesh": -1.6, "parting_Ru1–F6_Å": 3.54, "forming_F6–Si7_Å": 1.59, "bonded": "Ru to 3 Ru; F to 1 Ru (×3); Si to 3 Ru"}}, "at_the_top": {"bonds_to_the_slab_Å": {"Ru1–Ru(s)": [2.5, 2.59, 3.09], "F3–Ru(s)": [2.11], "F4–Ru(s)": [2.1], "F5–Ru(s)": [2.12], "Si7–Ru(s)": [2.32, 2.34, 2.63]}, "own_bonds_Å": {"Ru1–F2": 1.89, "Ru1–F3": 2.06, "Ru1–F4": 2.0, "Ru1–F5": 2.02, "Ru1–F6": 2.06, "F6–Si7": 2.18}, "bader_charge_e": -0.79, "bader_charges_e": {"Ru1": 1.45, "F2": -0.52, "F3": -0.61, "F4": -0.59, "F5": -0.6, "F6": -0.68, "Si7": 0.76}, "work_function_eV": {"clean": 5.3, "with_it": 6.33}, "d_band_centre_of_the_bonded_atoms_when_clean_eV": -1.46, "largest_move_of_a_slab_atom_Å": 0.11, "wavenumbers_cm-1": "201i 47 66 91 115 140 150 177 187 207 225 242 311 321 330 346 357 395 436 473 595", "structure_Å": "Ru1 0.00 0.00 2.16; F2 -0.17 0.07 4.04; F3 -1.83 0.94 2.12; F4 -0.94 -1.77 2.10; F5 1.77 -0.98 2.18; F6 0.90 1.84 2.40; Si7 0.57 3.90 1.77; Ru(s) -0.88 -1.24 0.06; Ru(s) 1.94 -1.19 0.07; Ru(s) 0.55 1.24 0.05; Ru(s) -2.17 1.16 0.05; Ru(s) 0.54 5.89 0.06; Ru(s) 2.01 3.47 -0.01; Ru(s) -0.89 3.49 0.01"}}, "run_times": ["a search for a fragment's poses with the learned potential PET-MAD (70 atoms): 633 s on 16 vCPUs (AMD EPYC).", "a search for a step's saddles with the learned potential PET-MAD (71 atoms): 1,055 s on 16 vCPUs (AMD EPYC).", "rev-vdW-DF2 search for a saddle and its ends in our DFT code, with the learned potential PET-MAD choosing the steps (71 atoms): 533 s on 16 vCPUs (AMD EPYC).", "rev-vdW-DF2 relaxation of a slab in our DFT code (64 atoms): 29 s on 16 vCPUs (AMD EPYC).", "rev-vdW-DF2 single point on a slab in our DFT code, with a search for lower electronic states, 3 runs (64 to 71 atoms): 16 to 901 s each on 16 vCPUs (AMD EPYC, Intel Xeon).", "r²SCAN+rVV10 single point on a slab in our DFT code, with a search for lower electronic states, 2 runs (64 to 71 atoms): 130 to 161 s each on 16 vCPUs (AMD EPYC).", "optB88-vdW single point on a slab in our DFT code, with a search for lower electronic states, 2 runs (64 to 71 atoms): 32 to 66 s each on 16 vCPUs (AMD EPYC).", "RPBE single point on a slab in our DFT code, with a search for lower electronic states, 2 runs (64 to 71 atoms): 24 to 40 s each on 16 vCPUs (AMD EPYC).", "searches for saddles and their ends with a learned potential, and not DFT (71 atoms): 19 s on one shared H100.", "rev-vdW-DF2 force constants of an adsorbate by finite differences in our DFT code, 2 runs (71 atoms): 312 to 988 s each on 16 vCPUs (Intel Xeon)."]}